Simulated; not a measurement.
{"series": "Monolayers with Fe as an adatom", "what_changes": "the host", "about": "These values are gathered from the members' own records, and the series may have further members that aren't given here. A pair of members is compared in the methods that have both. The methods disagree on it if two put it in opposite orders, each by more than any stated margin, and it's otherwise too close to tell if one is within that margin. Signs are counted likewise. A percentage is null where the mean size is within the margin. Agreement between methods doesn't show that they're right.", "quantities": [{"quantity": "the neutral defect's formation energy, with every element from its own phase, in eV", "methods_and_checks": ["Plane-wave DFT, of single defects or pairs in free-standing monolayers, in cells of 72 to 252 sites at Γ, with no spin–orbit coupling. Each charge's lowest shape and spin was searched for, and charged cells are corrected to a lone defect. HSE06, r²SCAN+rVV10 and rev-vdW-DF2 are relaxed on their own lattices. The screened hybrid, whose exact exchange follows the sheet's screening, is a single point on HSE06's structure. X_Y is X on a site of Y, v a vacancy, ad an adatom and i an interstitial. The levels missed their lab check, by about 15% of the gap against 12 that were measured on substrates, and ordered those no better than chance. HSE06's type of doping was right in 24 of 26 cases. No formation energy was checked against a measurement."], "members": [{"member": "Fe_ad in MoS₂", "note": "Its reservoir is a metal that HSE06 suits poorly. At the charge 0, r²SCAN+rVV10 has another shape or spin than HSE06, and rev-vdW-DF2 starts from that.", "HSE06": 2.5, "r²SCAN+rVV10": 2.81, "rev-vdW-DF2": 2.74}, {"member": "Fe_ad in WS₂", "note": "Its reservoir is a metal that HSE06 suits poorly. At the charge 0, r²SCAN+rVV10 has another shape or spin than HSE06, and rev-vdW-DF2 starts from that.", "HSE06": 2.85, "r²SCAN+rVV10": 3.23, "rev-vdW-DF2": 3.07}, {"member": "Fe_ad in WSe₂", "note": "Its reservoir is a metal that HSE06 suits poorly. At the charge 0, r²SCAN+rVV10 has another shape or spin than HSE06, and rev-vdW-DF2 starts from that.", "HSE06": 3.0, "r²SCAN+rVV10": 3.59, "rev-vdW-DF2": 3.48}, {"member": "Fe_ad in MoSe₂", "note": "Its reservoir is a metal that HSE06 suits poorly. At the charge 0, r²SCAN+rVV10 has another shape or spin than HSE06, and rev-vdW-DF2 starts from that.", "HSE06": 2.72, "r²SCAN+rVV10": 3.21, "rev-vdW-DF2": 3.17}, {"member": "Fe_ad in MoTe₂", "note": "Its reservoir is a metal that HSE06 suits poorly. At the charge 0, r²SCAN+rVV10 has another shape or spin than HSE06, and rev-vdW-DF2 starts from that. At the charge 0 the same atoms were 1.2 eV lower as another defect, in HSE06, which isn't counted.", "HSE06": 2.64, "r²SCAN+rVV10": 3.21, "rev-vdW-DF2": 3.17}, {"member": "Fe_ad in h-BN", "note": "Its reservoir is a metal that HSE06 suits poorly. At the charge 0, r²SCAN+rVV10 has another shape or spin than HSE06, and rev-vdW-DF2 starts from that.", "HSE06": 3.31, "r²SCAN+rVV10": 4.48, "rev-vdW-DF2": 4.73}, {"member": "Fe_ad in InSe", "note": "Its reservoir is a metal that HSE06 suits poorly. At the charge 0, r²SCAN+rVV10 has another shape or spin than HSE06, and rev-vdW-DF2 starts from that.", "HSE06": 2.34, "r²SCAN+rVV10": 2.62, "rev-vdW-DF2": 2.5}, {"member": "Fe_ad in phosphorene", "note": "Its reservoir is a metal that HSE06 suits poorly. In HSE06 the neutral adatom has moved one of the sheet's atoms 1.5 Å off its site, so this isn't a plain adatom's value. At the charge 0, r²SCAN+rVV10 has another shape or spin than HSE06, and rev-vdW-DF2 starts from that. At the charge 0 the same atoms were 0.1 eV lower as another defect, in HSE06, which isn't counted.", "HSE06": 1.59, "r²SCAN+rVV10": 2.0, "rev-vdW-DF2": 1.82}, {"member": "Fe_ad in HfS₂", "note": "Its reservoir is a metal that HSE06 suits poorly.", "HSE06": 1.02, "r²SCAN+rVV10": 1.24, "rev-vdW-DF2": 1.1}, {"member": "Fe_ad in PtSe₂", "note": "Its reservoir is a metal that HSE06 suits poorly. At the charge 0, r²SCAN+rVV10 has another shape or spin than HSE06, and rev-vdW-DF2 starts from that. At the charge 0 the same atoms were 0.3 eV lower as another defect, in HSE06, which isn't counted.", "HSE06": 1.61, "r²SCAN+rVV10": 2.24, "rev-vdW-DF2": 2.37}, {"member": "Fe_ad in SnS₂", "note": "Its reservoir is a metal that HSE06 suits poorly. At the charge 0 the adatom has sunk in and pushed the atom under it towards the other face, nearly as a split interstitial, so this isn't a plain adatom's value.", "HSE06": 0.47, "r²SCAN+rVV10": 1.15, "rev-vdW-DF2": 1.0}], "agreement": {"margin": 0.1, "all methods": {"on_each_member's_sign": {"agree": 11, "disagree": 0}, "on_each_pair's_order": {"agree": 50, "disagree": 0, "too_close_to_tell": 5}}, "r²SCAN+rVV10 against HSE06": {"on_each_member's_sign": {"agree": 11, "disagree": 0}, "on_each_pair's_order": {"agree": 50, "disagree": 0, "too_close_to_tell": 5}, "mean_difference": 0.521, "mean_absolute_difference_as_percent_of_the_mean_size": 23.8, "mean_absolute_difference_in_changes_between_members_as_percent_of_their_mean_size": 27.8}, "rev-vdW-DF2 against HSE06": {"on_each_member's_sign": {"agree": 11, "disagree": 0}, "on_each_pair's_order": {"agree": 50, "disagree": 0, "too_close_to_tell": 5}, "mean_difference": 0.464, "mean_absolute_difference_as_percent_of_the_mean_size": 21.2, "mean_absolute_difference_in_changes_between_members_as_percent_of_their_mean_size": 38.2}}}, {"quantity": "the (+1/0) level, in eV above the middle of each method's own gap", "methods_and_checks": ["Plane-wave DFT, of single defects or pairs in free-standing monolayers, in cells of 72 to 252 sites at Γ, with no spin–orbit coupling. Each charge's lowest shape and spin was searched for, and charged cells are corrected to a lone defect. HSE06, r²SCAN+rVV10 and rev-vdW-DF2 are relaxed on their own lattices. The screened hybrid, whose exact exchange follows the sheet's screening, is a single point on HSE06's structure. X_Y is X on a site of Y, v a vacancy, ad an adatom and i an interstitial. The levels missed their lab check, by about 15% of the gap against 12 that were measured on substrates, and ordered those no better than chance. HSE06's type of doping was right in 24 of 26 cases. No formation energy was checked against a measurement."], "members": [{"member": "Fe_ad in MoS₂", "note": "HSE06's gap is 2.22 eV. At the charge 0, r²SCAN+rVV10 has another shape or spin than HSE06, and rev-vdW-DF2 starts from that.", "HSE06": 0.49, "screened hybrid": 0.39, "r²SCAN+rVV10": 0.05, "rev-vdW-DF2": -0.24}, {"member": "Fe_ad in WS₂", "note": "HSE06's gap is 2.36 eV. At the charge 0, r²SCAN+rVV10 has another shape or spin than HSE06, and rev-vdW-DF2 starts from that.", "HSE06": 0.4, "screened hybrid": 0.27, "r²SCAN+rVV10": 0.03, "rev-vdW-DF2": -0.35}, {"member": "Fe_ad in WSe₂", "note": "HSE06's gap is 2.08 eV. At the charge 0, r²SCAN+rVV10 has another shape or spin than HSE06, and rev-vdW-DF2 starts from that.", "HSE06": 0.13, "screened hybrid": 0.02, "r²SCAN+rVV10": -0.09, "rev-vdW-DF2": -0.44}, {"member": "Fe_ad in MoSe₂", "note": "HSE06's gap is 1.98 eV. At the charge 0, r²SCAN+rVV10 has another shape or spin than HSE06, and rev-vdW-DF2 starts from that.", "HSE06": 0.24, "screened hybrid": 0.13, "r²SCAN+rVV10": -0.05, "rev-vdW-DF2": -0.35}, {"member": "Fe_ad in MoTe₂", "note": "HSE06's gap is 1.57 eV. At the charge 0, r²SCAN+rVV10 has another shape or spin than HSE06, and rev-vdW-DF2 starts from that. At the charge 0 the same atoms were 1.2 eV lower as another defect, in HSE06, which isn't counted.", "HSE06": 0.12, "screened hybrid": 0.07, "r²SCAN+rVV10": -0.08, "rev-vdW-DF2": -0.33}, {"member": "Fe_ad in h-BN", "note": "HSE06's gap is 5.67 eV. At the charge 0, r²SCAN+rVV10 has another shape or spin than HSE06, and rev-vdW-DF2 starts from that.", "HSE06": -1.44, "screened hybrid": -1.17, "r²SCAN+rVV10": -1.61, "rev-vdW-DF2": -1.4}, {"member": "Fe_ad in InSe", "note": "HSE06's gap is 2.27 eV. At the charge 0, r²SCAN+rVV10 has another shape or spin than HSE06, and rev-vdW-DF2 starts from that.", "HSE06": 0.59, "screened hybrid": 0.6, "r²SCAN+rVV10": 0.09, "rev-vdW-DF2": -0.02}, {"member": "Fe_ad in phosphorene", "note": "HSE06's gap is 1.60 eV. In HSE06 the neutral adatom has moved one of the sheet's atoms 1.5 Å off its site, so this level may join two forms. At the charge 0, r²SCAN+rVV10 has another shape or spin than HSE06, and rev-vdW-DF2 starts from that. At the charge +1 the same atoms were 0.2 eV lower as another defect, in r²SCAN+rVV10's rough search, which isn't counted. At the charge 0 the same atoms were 0.1 eV lower as another defect, in HSE06, which isn't counted.", "HSE06": -0.16, "screened hybrid": -0.13, "r²SCAN+rVV10": -0.43, "rev-vdW-DF2": -0.74}, {"member": "Fe_ad in HfS₂", "note": "HSE06's gap is 2.18 eV.", "HSE06": 0.49, "screened hybrid": 0.35, "r²SCAN+rVV10": 0.08, "rev-vdW-DF2": -0.21}, {"member": "Fe_ad in PtSe₂", "note": "HSE06's gap is 1.98 eV. At the charge +1, r²SCAN+rVV10 has another shape or spin than HSE06, and rev-vdW-DF2 starts from that. At the charge 0, r²SCAN+rVV10 has another shape or spin than HSE06, and rev-vdW-DF2 starts from that. At the charge 0 the same atoms were 0.3 eV lower as another defect, in HSE06, which isn't counted.", "HSE06": -0.23, "screened hybrid": -0.21, "r²SCAN+rVV10": -0.25, "rev-vdW-DF2": -0.2}, {"member": "Fe_ad in SnS₂", "note": "HSE06's gap is 2.52 eV. At the charges +1 and 0 the adatom has sunk in and pushed the atom under it towards the other face, nearly as a split interstitial, so this isn't a plain adatom's value.", "HSE06": 0.38, "screened hybrid": 0.43, "r²SCAN+rVV10": 0.38, "rev-vdW-DF2": 0.28}], "agreement": {"margin": 0.1, "all methods": {"on_each_member's_sign": {"agree": 4, "disagree": 6, "too_close_to_tell": 1}, "on_each_pair's_order": {"agree": 30, "disagree": 7, "too_close_to_tell": 18}}, "screened hybrid against HSE06": {"on_each_member's_sign": {"agree": 9, "disagree": 0, "too_close_to_tell": 2}, "on_each_pair's_order": {"agree": 44, "disagree": 0, "too_close_to_tell": 11}, "mean_difference": -0.0236, "mean_absolute_difference_as_percent_of_the_mean_size": 21.8, "mean_absolute_difference_in_changes_between_members_as_percent_of_their_mean_size": 22.5}, "r²SCAN+rVV10 against HSE06": {"on_each_member's_sign": {"agree": 4, "disagree": 0, "too_close_to_tell": 7}, "on_each_pair's_order": {"agree": 39, "disagree": 3, "too_close_to_tell": 13}, "mean_difference": -0.263, "mean_absolute_difference_as_percent_of_the_mean_size": 61.9, "mean_absolute_difference_in_changes_between_members_as_percent_of_their_mean_size": 33.6}, "rev-vdW-DF2 against HSE06": {"on_each_member's_sign": {"agree": 4, "disagree": 6, "too_close_to_tell": 1}, "on_each_pair's_order": {"agree": 32, "disagree": 7, "too_close_to_tell": 16}, "mean_difference": -0.455, "mean_absolute_difference_as_percent_of_the_mean_size": 110.3, "mean_absolute_difference_in_changes_between_members_as_percent_of_their_mean_size": 57.8}}}, {"quantity": "the (0/-1) level, in eV above the middle of each method's own gap", "methods_and_checks": ["Plane-wave DFT, of single defects or pairs in free-standing monolayers, in cells of 72 to 252 sites at Γ, with no spin–orbit coupling. Each charge's lowest shape and spin was searched for, and charged cells are corrected to a lone defect. HSE06, r²SCAN+rVV10 and rev-vdW-DF2 are relaxed on their own lattices. The screened hybrid, whose exact exchange follows the sheet's screening, is a single point on HSE06's structure. X_Y is X on a site of Y, v a vacancy, ad an adatom and i an interstitial. The levels missed their lab check, by about 15% of the gap against 12 that were measured on substrates, and ordered those no better than chance. HSE06's type of doping was right in 24 of 26 cases. No formation energy was checked against a measurement."], "members": [{"member": "Fe_ad in MoS₂", "note": "HSE06's gap is 2.22 eV. At the charge 0, r²SCAN+rVV10 has another shape or spin than HSE06, and rev-vdW-DF2 starts from that. At the charge -1 the carrier is lower when spread over the cell in HSE06, where a higher state that holds it is counted.", "HSE06": 1.58, "screened hybrid": 1.37, "r²SCAN+rVV10": 1.22, "rev-vdW-DF2": 0.85}, {"member": "Fe_ad in WS₂", "note": "No such level was found in or near the gap."}, {"member": "Fe_ad in WSe₂", "note": "HSE06's gap is 2.08 eV. At the charge 0, r²SCAN+rVV10 has another shape or spin than HSE06, and rev-vdW-DF2 starts from that. At the charge -1, r²SCAN+rVV10 has another shape or spin than HSE06, and rev-vdW-DF2 starts from that.", "HSE06": 1.31, "screened hybrid": 1.26, "r²SCAN+rVV10": 1.13, "rev-vdW-DF2": 1.0}, {"member": "Fe_ad in MoSe₂", "note": "HSE06's gap is 1.98 eV. In HSE06 the perfect sheet's own level for trapped electrons is deeper than this one or within 0.2 eV of it, so in this step the defect holds them little better, if at all. At the charge 0, r²SCAN+rVV10 has another shape or spin than HSE06, and rev-vdW-DF2 starts from that. At the charge -1 the same atoms were 0.5 eV lower as another defect, in HSE06, which isn't counted.", "HSE06": 1.16, "screened hybrid": 0.97, "r²SCAN+rVV10": 1.06, "rev-vdW-DF2": 1.17}, {"member": "Fe_ad in MoTe₂", "note": "HSE06's gap is 1.57 eV. In HSE06 and the screened hybrid the perfect sheet's own level for trapped electrons is deeper than this one or within 0.2 eV of it, so in this step the defect holds them little better, if at all. At the charge 0, r²SCAN+rVV10 has another shape or spin than HSE06, and rev-vdW-DF2 starts from that. At the charge -1, r²SCAN+rVV10 has another shape or spin than HSE06, and rev-vdW-DF2 starts from that. At the charge 0 the same atoms were 1.2 eV lower as another defect, in HSE06, which isn't counted.", "HSE06": 0.68, "screened hybrid": 0.84, "r²SCAN+rVV10": 0.8, "rev-vdW-DF2": 0.72}, {"member": "Fe_ad in h-BN", "note": "HSE06's gap is 5.67 eV. At the charge 0, r²SCAN+rVV10 has another shape or spin than HSE06, and rev-vdW-DF2 starts from that.", "HSE06": 2.47, "screened hybrid": 2.64, "r²SCAN+rVV10": 1.84, "rev-vdW-DF2": 1.71}, {"member": "Fe_ad in InSe", "note": "HSE06's gap is 2.27 eV. At the charge 0, r²SCAN+rVV10 has another shape or spin than HSE06, and rev-vdW-DF2 starts from that.", "HSE06": 0.93, "screened hybrid": 0.91, "r²SCAN+rVV10": 1.26, "rev-vdW-DF2": 1.38}, {"member": "Fe_ad in phosphorene", "note": "HSE06's gap is 1.60 eV. The defect overlaps its images, so this value depends on the cell's size. In r²SCAN+rVV10 it moves by +0.20 eV from Γ to the zone's boundary. In HSE06 the neutral adatom has moved one of the sheet's atoms 1.5 Å off its site, so this isn't a plain adatom's value. At the charge 0, r²SCAN+rVV10 has another shape or spin than HSE06, and rev-vdW-DF2 starts from that. At the charge -1, r²SCAN+rVV10 has another shape or spin than HSE06, and rev-vdW-DF2 starts from that. At the charge 0 the same atoms were 0.1 eV lower as another defect, in HSE06, which isn't counted. At the charge -1 the same atoms were 0.7 eV lower as another defect, in r²SCAN+rVV10's rough search, which isn't counted.", "HSE06": 0.97, "screened hybrid": 0.82, "r²SCAN+rVV10": 0.8}, {"member": "Fe_ad in HfS₂", "note": "HSE06's gap is 2.18 eV.", "HSE06": 1.18, "screened hybrid": 1.19}, {"member": "Fe_ad in PtSe₂", "note": "HSE06's gap is 1.98 eV. At the charge 0, r²SCAN+rVV10 has another shape or spin than HSE06, and rev-vdW-DF2 starts from that. At the charge 0 the same atoms were 0.3 eV lower as another defect, in HSE06, which isn't counted. At the charge -1 the same atoms were 0.8 eV lower as another defect, in r²SCAN+rVV10's rough search, which isn't counted.", "HSE06": 0.73, "screened hybrid": 0.54, "r²SCAN+rVV10": 0.57, "rev-vdW-DF2": 0.66}, {"member": "Fe_ad in SnS₂", "note": "No such level was found in or near the gap."}], "agreement": {"margin": 0.1, "all methods": {"on_each_member's_sign": {"agree": 9, "disagree": 0}, "on_each_pair's_order": {"agree": 24, "disagree": 6, "too_close_to_tell": 6}}, "screened hybrid against HSE06": {"on_each_member's_sign": {"agree": 9, "disagree": 0}, "on_each_pair's_order": {"agree": 29, "disagree": 0, "too_close_to_tell": 7}, "mean_difference": -0.0522, "mean_absolute_difference_as_percent_of_the_mean_size": 10.4, "mean_absolute_difference_in_changes_between_members_as_percent_of_their_mean_size": 29.0}, "r²SCAN+rVV10 against HSE06": {"on_each_member's_sign": {"agree": 8, "disagree": 0}, "on_each_pair's_order": {"agree": 20, "disagree": 2, "too_close_to_tell": 6}, "mean_difference": -0.144, "mean_absolute_difference_as_percent_of_the_mean_size": 20.9, "mean_absolute_difference_in_changes_between_members_as_percent_of_their_mean_size": 51.7}, "rev-vdW-DF2 against HSE06": {"on_each_member's_sign": {"agree": 7, "disagree": 0}, "on_each_pair's_order": {"agree": 14, "disagree": 6, "too_close_to_tell": 1}, "mean_difference": -0.196, "mean_absolute_difference_as_percent_of_the_mean_size": 26.7, "mean_absolute_difference_in_changes_between_members_as_percent_of_their_mean_size": 73.7}}}]}